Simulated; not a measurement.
{"formula": "Sb2S3", "space_group": "Pnma", "property": "Seebeck coefficient against doping and temperature", "of": {"carriers": "holes"}, "method": {"name": "Boltzmann equation at a constant relaxation time, on HSE06's bands with spin–orbit coupling, as our own script fitted them to its levels and r²SCAN's", "program": "Our DFT code and BoltzTraP2 26.3.1", "known_error": "In our only tests with gaps over 1 eV in r²SCAN, on three oxides and TiCoSb, whose gaps reach 2.2 eV, it fell short of all 14 measured coefficients, typically by a third. Our checks add no k-points between the lines that a note describes, so a value can occasionally be off by several times what they show, above all where many bands cross near an edge, as in a supercell."}, "notes": ["Each mass is that of one parabolic band with as many holes and the same conductivity or Seebeck coefficient.", "The values without an axis are for grains of all orientations side by side.", "While one sign of carrier conducts, the coefficient depends on how the relaxation time changes with energy, and not on its length. The second set of values has scattering in proportion to the density of states, which in doped crystals missed measurements by more, nearly always falling short, and sometimes had the wrong sign.", "Doping only moves the Fermi level in the static crystal's bands, which is crude at 10²¹ per cm³. Phonon drag and polarons are left out, and whether the crystal can be so doped or so heated isn't calculated.", "The remaining notes are on the crystal's structure and ground state.", "The gap in r²SCAN+rVV10 is typically 20 to 30% too narrow, by our tests."], "caution": "Some of these results are doubtful; see the notes after them.", "structure": {"cell": {"a": 11.472, "b": 3.841, "c": 11.215}, "sites": [["Sb", "4c", 0.029, 0.25, 0.1734], ["Sb", "4c", 0.3525, 0.25, 0.9652], ["S", "4c", 0.0496, 0.25, 0.6224], ["S", "4c", 0.2048, 0.25, 0.3092], ["S", "4c", 0.376, 0.25, 0.5607]], "relaxed_in": "r²SCAN+rVV10", "starting_structure": "a measured one from the Crystallography Open Database"}, "values": {"net_doping_per_cm3": [1e+18, 1e+19, 1e+20, 1e+21], "seebeck_coefficient_microvolt_per_K": {"300 K": [471, 282, 147, 65], "600 K": [637, 441, 260, 119], "900 K": [722, 524, 332, 165]}, "seebeck_coefficient_with_scattering_by_density_of_states_microvolt_per_K": {"300 K": [386, 192, 24, 21], "600 K": [505, 308, 124, 29], "900 K": [588, 390, 199, 59]}, "seebeck_coefficient_by_axis_microvolt_per_K": {"a": {"300 K": [435, 244, 106, 71], "600 K": [609, 414, 242, 126], "900 K": [716, 518, 329, 174]}, "b": {"300 K": [484, 294, 155, 70], "600 K": [647, 451, 268, 125], "900 K": [729, 531, 338, 167]}, "c": {"300 K": [480, 292, 157, 53], "600 K": [636, 439, 255, 104], "900 K": [714, 516, 323, 154]}}, "conductivity_over_relaxation_time_1e18_per_ohm_m_s": {"300 K": [0.037, 0.36, 2.8, 18], "600 K": [0.023, 0.23, 2.1, 16], "900 K": [0.018, 0.18, 1.7, 14]}, "conductivity_over_relaxation_time_by_axis_1e18_per_ohm_m_s": {"a": {"300 K": [0.026, 0.24, 1.4, 8.0], "600 K": [0.012, 0.12, 1.0, 6.9], "900 K": [0.0083, 0.082, 0.78, 6.3]}, "b": {"300 K": [0.052, 0.51, 4.3, 28], "600 K": [0.036, 0.36, 3.3, 26], "900 K": [0.028, 0.28, 2.7, 23]}, "c": {"300 K": [0.034, 0.33, 2.7, 17], "600 K": [0.022, 0.22, 2.1, 14], "900 K": [0.016, 0.16, 1.6, 12]}}, "undoped_seebeck_coefficient_microvolt_per_K": {"900 K": -505}, "undoped_seebeck_coefficient_with_scattering_by_density_of_states_microvolt_per_K": {"900 K": -576}, "undoped_seebeck_coefficient_by_axis_microvolt_per_K": {"a": {"900 K": 285}, "b": {"900 K": -698}, "c": {"900 K": 32}}, "undoped_conductivity_over_relaxation_time_1e18_per_ohm_m_s": {"900 K": 0.00017}, "undoped_conductivity_over_relaxation_time_by_axis_1e18_per_ohm_m_s": {"a": {"900 K": 3.6e-05}, "b": {"900 K": 0.00039}, "c": {"900 K": 8.6e-05}}, "undoped_carriers_of_each_sign_per_cm3": {"900 K": 2600000000000000.0}, "fermi_level_below_the_valence_band_top_eV": {"300 K": [-0.07, -0.01, 0.07, 0.2], "600 K": [-0.23, -0.11, 0.01, 0.18], "900 K": [-0.43, -0.25, -0.07, 0.15]}, "conductivity_mass_in_electron_masses": {"300 K": [0.75, 0.78, 1.0, 1.6], "600 K": [1.2, 1.2, 1.3, 1.8], "900 K": [1.6, 1.6, 1.7, 2.0]}, "seebeck_mass_in_electron_masses": {"300 K": [0.84, 0.88, 1.3, 2.2], "600 K": [1.5, 1.5, 1.7, 2.2], "900 K": [2.0, 2.0, 2.0, 2.3]}, "highest_power_factor_over_relaxation_time_1e10_W_per_m_K2_s": {"300 K": 8.7, "600 K": 23, "900 K": 38}, "doping_at_that_power_factor_per_cm3": {"300 K": 6e+20, "600 K": 7e+20, "900 K": 1e+21}, "seebeck_coefficient_at_that_power_factor_microvolt_per_K": {"300 K": 89, "600 K": 136, "900 K": 165}, "with_a_coefficient_of_at_least_100_microvolt_per_K": {"highest_power_factor_over_relaxation_time_1e10_W_per_m_K2_s": {"300 K": 8.4}, "doping_at_that_power_factor_per_cm3": {"300 K": 4e+20}, "seebeck_coefficient_at_that_power_factor_microvolt_per_K": {"300 K": 101}}, "gap_of_these_bands_eV": 1.76}, "ground_state": {"method": "r²SCAN+rVV10", "program": "our DFT code", "energy_above_hull_meV_per_atom": 0, "magnetic_order": "none"}, "notes_on_the_results": {"notes": ["The bands are r²SCAN's, corrected by a fit to HSE06's own levels at 34 k-points. Near the edges the fit misses a point that is left out of it by about 6 meV, on average.", "The bands have a gap of 1.76 eV, against a gap of 1.43 eV in r²SCAN with spin–orbit coupling.", "Within 0.3 eV of their top, the valence bands have maxima at Γ (one valley), at the zone-boundary point k = (0.5, 0, 0) (one valley, 0.10 eV lower), at the zone-boundary point k = (0, 0, 0.5) (one valley, 0.17 eV lower) and at a point near k = (0, 0.43, 0) (2 valleys, 0.29 eV lower). Here k is in the reciprocal axes of the conventional cell. Valleys with a barrier of under 15 meV between them count as one. Where two bands cross, the interpolation can make the crossing look like a valley.", "The sums count the calculated bands' states within 1.2 eV of the band edges, with BoltzTraP2's limit on the Fermi function's argument (fd._FD_XMAX) set to 60. For the second set, our script finds the mean squared velocity at each energy in bins of 0.005 meV, on up to eight randomly shifted k-meshes.", "BoltzTraP2 interpolated the bands from 251 k-points that symmetry leaves distinct, and misses further points near the edges by about 2 meV. The crystal's lattice planes lie up to 11.5 Å apart, so each k-point near a band edge was put on a line of 12 across the zone, at right angles to those planes. As a check, the sums were repeated with lines of half as many, and with a Fourier series that is smoother from one line to the next, each time with other random shifts. That changes the given tables of Seebeck coefficients and conductivities by 4% or less, with a coefficient's size taken as at least 86 μV/K and at most 500.", "The undoped values hang on the gap, and the coefficient above all on the assumption that electrons and holes have the same relaxation time. At 900 K they hold only for a perfect crystal, since a real one's defects can outnumber so few carriers. At 300 and 600 K so few carriers cross the gap that they aren't given.", "The highest power factor is sought among the dopings of 10¹⁷ to 10²¹ per cm³ that give the coefficient the carriers' own sign, and leave the Fermi level within 0.5 eV of the gap. At 900 K it is still rising at one of those limits. At 300 K its coefficient is under 100 μV/K in size, so the carriers' own conduction of heat would leave a poor thermoelectric.", "The remaining notes are on the crystal's structure and ground state.", "Only estimates put some other structures of this formula higher, so one may still be lower. They rest partly on a stored DFT result in ABINIT's r²SCAN, shifted by a fit to the scale of our DFT code's r²SCAN+rVV10, and partly on a structure that a learned potential relaxed, and DFT didn't."]}, "run_times": {"this_property": ["Our DFT code, r²SCAN single point, 2 runs (20 atoms): 10 s (20 k-points) and 14 s (90 k-points) on 4 vCPUs.", "Our DFT code, r²SCAN single point with band energies, 5 runs (20 atoms, 20 k-points): from 15 s (bands at 8 k-points) to 35 s (bands at 16 k-points) on 4 vCPUs, summing to 1.9 min.", "Our DFT code, r²SCAN+SOC single point with band energies, 7 runs (20 atoms, 20 k-points): from 14 s (bands at 4 k-points) to 1.9 min (bands at 57 k-points) on 16 vCPUs, summing to 5.1 min.", "Gaussian-process model of a hybrid's correction to the bands, 3 runs: 2 s each on 4 vCPUs (AMD EPYC), summing to 6 s.", "Our DFT code, HSE06+SOC single point with band energies, 3 runs (20 atoms, 6 k-points, light settings): from 1.7 min (bands at 9 k-points) to 3.4 min (bands at 12 k-points) on 32 vCPUs (AMD EPYC), summing to 7.1 min.", "BoltzTraP2, band interpolation and Boltzmann transport, 3 runs (20 atoms, 16 bands): from 11 s (188 irreducible k-points) to 16 s (251 irreducible k-points) on 4 vCPUs (Intel Xeon), summing to 39 s.", "BoltzTraP2, band interpolation and search for valleys (20 atoms, 16 bands, 142 irreducible k-points): 4 s on 4 vCPUs (Intel Xeon).", "Together these used 5.4 vCPU-hours."]}}